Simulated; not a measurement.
{"material": "Ti₃SiC₂ on Si(001)", "family": "metallic compounds on silicon and germanium", "design": {"semiconductor": "Si", "face": "(001)", "contact": "Ti3SiC2"}, "name": "Ti₃SiC₂ on Si(001)", "semiconductor": "Si", "semiconductor_face": "(001)", "contact": "Ti3SiC2", "contact_structure": "MAX phase", "contact_space_group": "P6_3/mmc", "spin": "none, so any magnetic order is left out", "terminating_element": null, "segregated_element": null, "method": "Periodic cells of alternating semiconductor and contact, each with two interfaces and its own orientation of the contact, which takes the strain. The learned potential PET-MAD chose each cell's endings and arrangement. Our DFT code then relaxed all but the semiconductor's middle in r²SCAN (PAW, 480 eV). A barrier joins r²SCAN's Fermi level to the bulk's HSE06 band edges through the electrostatic potential in that middle, with spin–orbit coupling in the valence edge. It and the interface energy are means of the cell's two interfaces. The interface energy is against the bulk semiconductor and the strained contact, whose strain energy is the learned potential's, at the chemical potentials given, and against the pure element for any added atoms. A relaxation has settled once its forces are under 0.12 eV/Å and the next step promises under 0.03 eV, or once they are under 0.35 eV/Å and two steps have gained under 0.03 eV.", "check_against_measurements": {"summary": "This method failed its comparison with measurements on such contacts. Against published barriers of 12 compound contacts on Si and Ge, half of them sputtered nitrides and most with one reading, it was 0.30 eV off (root mean square). The difference between two contacts was 0.36 eV off, which is worse than the 0.26 eV of predicting none, and had the right sign in only 7 of 18 pairs that differ by 0.2 eV or more. Three of the nitrides, including the worst miss, had an amorphous layer at the interface, which the calculation lacks, but it fails without them too. SiGe and interface energies are unchecked. So these values are this method's, and aren't known to be a real contact's.", "properties": {}}, "notes": ["with one cell, the barrier is that of the arrangement found, and another search could give a different one", "every interface is clean and at 0 K; the search lets the outer 3 to 4 Å of each crystal mix, which for a reactive metal can take up most or all of the contact, as that may be only 11 Å thick", "the search is short and can miss the lowest arrangement, and the barriers have no image lowering or band bending", "the k-mesh is shifted to leave out the zone's centre, so states at a band's very edge aren't sampled; a negative barrier means that the Fermi level lies in the band, and its size is rough", "VASP supplied the band edges' small steps from the k-mesh to the true extrema, and the spin–orbit shift"], "electron_barrier_eV": 0.46, "hole_barrier_eV": 0.66, "hse06_band_gap_eV": 1.12, "interface_energy_J_per_m2": 1.28, "values_are": "means over the cells", "cells_without_a_result": 0, "barrier_standard_error_eV": 0.14, "barrier_standard_error_is": "from the 0.14 eV by which such a contact's cells usually scatter", "chemical_potentials_against_the_elements_eV": {"Si": 0.0, "Ti": -0.97, "C": -1.46}, "cells": [{"contact_face": "(0001)", "contact_strains_percent": [2.4, -1.5], "area_angstrom2": 74.0, "formula": "C36Si93Ti64", "electron_barrier_eV": 0.46, "hole_barrier_eV": 0.66, "interface_energy_J_per_m2": 1.28, "rough_electron_barriers_at_the_semiconductors_upper_and_lower_faces_from_the_field_in_its_middle_eV": [0.54, 0.38], "depth_of_the_deepest_atom_whose_bonding_differs_from_the_bulks_angstrom": 5.4, "k_mesh": [6, 2, 1], "largest_force_eV_per_angstrom": 0.053, "relaxation_settled": true, "thickest_mixed_layer_angstrom": 0.5, "contact_atoms": 118, "contact_atoms_over_3.6_angstrom_from_the_semiconductors": 89, "structure_from_the_learned_potential": {"lattice_angstrom": [[3.846, 3.846, 0.0], [-11.539, 7.693, 0.0], [-1.693, 0.215, 39.756]], "species": ["Ti", "Ti", "Ti", "Ti", "Ti", "Ti", "Ti", "Ti", "Ti", "C", "C", "C", "C", "C", "C", "C", "C", "C", "Ti", "Ti", "Ti", "Ti", "Ti", "Ti", "Ti", "Ti", "Ti", "Si", "Si", "Si", "Si", "Si", "Si", "Si", "Ti", "Si", "Si", "Si", "Si", "Si", "Si", "Si", "Si", "Si", "Si", "Si", "Si", "Si", "Si", "Si", "Si", "Si", "Si", "Si", "Si", "Si", "Si", "Si", "Si", "Si", "Si", "Si", "Si", "Si", "Si", "Si", "Si", "Si", "Si", "Si", "Si", "Si", "Si", "Si", "Si", "Si", "Si", "Si", "Si", "Si", "Si", "Si", "Si", "Si", "Si", "Si", "Si", "Si", "Si", "Si", "Si", "Si", "Si", "Si", "Si", "Si", "Si", "Si", "Si", "Si", "Si", "Si", "Si", "Ti", "Ti", "Ti", "Ti", "Ti", "Ti", "Ti", "Ti", "Ti", "C", "C", "C", "C", "C", "C", "C", "C", "C", "Ti", "Ti", "Ti", "Ti", "Ti", "Ti", "Ti", "Ti", "Ti", "Si", "Si", "Si", "Si", "Si", "Si", "Si", "Si", "Si", "Ti", "Ti", "Ti", "Ti", "Ti", "Ti", "Ti", "Ti", "Ti", "C", "C", "C", "C", "C", "C", "C", "C", "C", "Ti", "Ti", "Ti", "Ti", "Ti", "Ti", "Ti", "Ti", "Ti", "C", "C", "C", "C", "C", "C", "C", "C", "C", "Ti", "Ti", "Ti", "Ti", "Ti", "Ti", "Ti", "Ti", "Ti", "Si", "Si", "Si", "Si", "Si", "Si", "Si", "Si", "Si"], "cartesian_positions_angstrom": [[-6.449, 6.876, -13.508], [-3.429, 7.73, -13.51], [-4.275, 4.72, -13.507], [-0.001, 0.465, -13.475], [-1.28, 5.595, -13.457], [-5.577, 9.882, -13.452], [0.845, 3.458, -13.463], [-2.141, 2.602, -13.45], [-8.546, 9.0, -13.434], [-6.001, 5.151, -12.362], [-5.162, 8.159, -12.354], [-2.984, 6.025, -12.333], [1.271, 1.726, -12.315], [2.123, 4.746, -12.3], [-0.853, 3.879, -12.271], [-3.868, 3.026, -12.262], [-8.134, 7.307, -12.261], [-7.258, 10.276, -12.256], [-4.731, 6.448, -11.277], [2.569, 3.037, -11.207], [-7.716, 5.574, -11.157], [-2.575, 4.318, -11.169], [0.385, 5.182, -11.117], [-0.418, 2.146, -11.114], [-1.717, 7.367, -11.105], [-6.786, 8.523, -11.091], [-9.869, 7.713, -11.073], [-4.066, 5.127, -9.212], [-6.288, 6.237, -9.155], [-0.245, 0.523, -9.207], [-5.448, 9.754, -9.022], [1.757, 1.989, -8.988], [-2.109, 2.026, -8.95], [-1.65, 5.627, -8.951], [-3.828, 7.671, -8.752], [-5.402, 3.847, -7.741], [-9.656, 7.755, -7.589], [-6.004, 7.942, -7.543], [1.887, 3.872, -7.529], [-1.828, 3.816, -7.445], [3.827, 3.831, -6.142], [-3.87, 7.691, -6.195], [-7.79, 7.733, -6.099], [0.033, 3.838, -6.077], [-3.756, 3.839, -6.093], [0.0, 1.923, -4.76], [-7.693, 5.77, -4.76], [-7.693, 9.616, -4.76], [0.0, 5.77, -4.76], [-3.846, 5.77, -4.76], [-5.77, 9.616, -3.4], [-1.923, 5.77, -3.4], [-5.77, 5.77, -3.4], [1.923, 1.923, -3.4], [-1.923, 1.923, -3.4], [-9.616, 7.693, -2.04], [-1.923, 7.693, -2.04], [-5.77, 7.693, -2.04], [1.923, 3.846, -2.04], [-1.923, 3.846, -2.04], [-3.846, 7.693, -0.68], [0.0, 3.846, -0.68], [-3.846, 3.846, -0.68], [-7.693, 7.693, -0.68], [3.846, 3.846, -0.68], [-7.693, 5.77, 0.68], [0.0, 5.77, 0.68], [-3.846, 5.77, 0.68], [-7.693, 9.616, 0.68], [0.0, 1.923, 0.68], [-1.923, 5.77, 2.04], [1.923, 1.923, 2.04], [-1.923, 1.923, 2.04], [-5.77, 5.77, 2.04], [-5.77, 9.616, 2.04], [-1.923, 7.693, 3.4], [1.923, 3.846, 3.4], [-1.923, 3.846, 3.4], [-5.77, 7.693, 3.4], [-9.616, 7.693, 3.4], [0.0, 3.846, 4.76], [-7.693, 7.693, 4.76], [3.846, 3.846, 4.76], [-3.846, 3.846, 4.76], [-3.846, 7.693, 4.76], [-0.022, 5.731, 6.147], [-7.638, 9.636, 6.097], [-0.072, 1.951, 6.133], [-3.764, 5.75, 6.064], [-7.732, 5.769, 6.164], [-5.689, 5.538, 7.375], [1.936, 2.005, 7.38], [-1.93, 5.632, 7.55], [-2.003, 1.924, 7.647], [-5.824, 9.689, 7.701], [-5.488, 3.693, 8.886], [-9.604, 7.88, 8.921], [-2.638, 3.87, 8.952], [1.997, 3.774, 8.97], [-7.63, 5.169, 9.129], [0.086, 1.988, 9.193], [-4.959, 6.798, 9.177], [-7.02, 8.163, 9.187], [-1.332, 5.379, 11.021], [-2.055, 2.363, 11.042], [-4.277, 4.556, 11.034], [-5.588, 9.62, 11.092], [0.032, 0.271, 11.079], [-3.412, 7.531, 11.121], [-6.47, 6.632, 11.196], [-8.534, 8.793, 11.171], [0.878, 3.238, 11.217], [-3.841, 2.803, 12.152], [-2.981, 5.794, 12.217], [-0.874, 3.675, 12.225], [-7.262, 10.076, 12.283], [-5.139, 7.937, 12.309], [-8.157, 7.072, 12.315], [-5.975, 4.938, 12.302], [2.17, 4.539, 12.299], [1.285, 1.532, 12.33], [-2.578, 4.081, 13.371], [0.412, 4.974, 13.382], [-1.682, 7.064, 13.392], [-4.684, 6.216, 13.45], [-9.847, 7.508, 13.461], [-7.705, 5.355, 13.48], [-0.442, 1.973, 13.471], [2.576, 2.826, 13.472], [-6.838, 8.364, 13.478], [-8.573, 8.75, 15.463], [-5.602, 9.641, 15.464], [0.819, 3.29, 15.448], [-0.026, 0.224, 15.462], [-1.318, 5.332, 15.427], [-2.234, 2.389, 15.434], [-3.376, 7.442, 15.446], [-4.274, 4.449, 15.435], [-6.436, 6.617, 15.456], [-6.843, 8.357, 17.467], [-7.695, 5.362, 17.458], [2.554, 2.81, 17.46], [-9.838, 7.508, 17.472], [0.415, 4.951, 17.479], [-0.439, 1.962, 17.45], [-1.707, 7.073, 17.477], [-2.571, 4.089, 17.479], [-4.699, 6.218, 17.458], [-8.121, 7.075, 18.572], [-5.127, 7.929, 18.568], [1.274, 1.531, 18.566], [-7.271, 10.072, 18.572], [-0.858, 3.663, 18.577], [2.134, 4.523, 18.568], [-2.992, 5.799, 18.579], [-3.846, 2.81, 18.587], [-5.982, 4.942, 18.571], [-8.549, 8.793, 19.855], [-5.554, 9.645, 19.858], [0.853, 3.239, 19.859], [-0.004, 0.25, 19.854], [-1.281, 5.373, 19.867], [-2.134, 2.382, 19.865], [-3.419, 7.512, 19.862], [-4.274, 4.521, 19.864], [-6.41, 6.653, 19.861], [-6.837, 8.365, 21.149], [-7.69, 5.375, 21.157], [2.563, 2.815, 21.142], [-9.828, 7.512, 21.14], [0.432, 4.945, 21.156], [-0.427, 1.956, 21.152], [-1.705, 7.086, 21.15], [-2.558, 4.09, 21.151], [-4.7, 6.23, 21.154], [-8.12, 7.093, 22.26], [-5.124, 7.944, 22.263], [1.289, 1.533, 22.242], [-7.264, 10.086, 22.24], [-0.845, 3.669, 22.264], [2.144, 4.524, 22.263], [-2.981, 5.804, 22.248], [-3.837, 2.814, 22.254], [-5.974, 4.95, 22.263], [-8.535, 8.859, 24.277], [-5.587, 9.689, 24.266], [0.896, 3.22, 24.284], [0.048, 0.273, 24.282], [-1.258, 5.415, 24.284], [-2.124, 2.418, 24.286], [-3.37, 7.49, 24.27], [-4.211, 4.531, 24.278], [-6.394, 6.678, 24.265]]}, "structure_relaxed_in_r2scan": {"lattice_angstrom": [[3.846, 3.846, 0.0], [-11.539, 7.693, 0.0], [-1.746, 0.192, 39.763]], "species": ["Ti", "Ti", "Ti", "Ti", "Ti", "Ti", "Ti", "Ti", "Ti", "C", "C", "C", "C", "C", "C", "C", "C", "C", "Ti", "Ti", "Ti", "Ti", "Ti", "Ti", "Ti", "Ti", "Ti", "Si", "Si", "Si", "Si", "Si", "Si", "Si", "Ti", "Si", "Si", "Si", "Si", "Si", "Si", "Si", "Si", "Si", "Si", "Si", "Si", "Si", "Si", "Si", "Si", "Si", "Si", "Si", "Si", "Si", "Si", "Si", "Si", "Si", "Si", "Si", "Si", "Si", "Si", "Si", "Si", "Si", "Si", "Si", "Si", "Si", "Si", "Si", "Si", "Si", "Si", "Si", "Si", "Si", "Si", "Si", "Si", "Si", "Si", "Si", "Si", "Si", "Si", "Si", "Si", "Si", "Si", "Si", "Si", "Si", "Si", "Si", "Si", "Si", "Si", "Si", "Si", "Ti", "Ti", "Ti", "Ti", "Ti", "Ti", "Ti", "Ti", "Ti", "C", "C", "C", "C", "C", "C", "C", "C", "C", "Ti", "Ti", "Ti", "Ti", "Ti", "Ti", "Ti", "Ti", "Ti", "Si", "Si", "Si", "Si", "Si", "Si", "Si", "Si", "Si", "Ti", "Ti", "Ti", "Ti", "Ti", "Ti", "Ti", "Ti", "Ti", "C", "C", "C", "C", "C", "C", "C", "C", "C", "Ti", "Ti", "Ti", "Ti", "Ti", "Ti", "Ti", "Ti", "Ti", "C", "C", "C", "C", "C", "C", "C", "C", "C", "Ti", "Ti", "Ti", "Ti", "Ti", "Ti", "Ti", "Ti", "Ti", "Si", "Si", "Si", "Si", "Si", "Si", "Si", "Si", "Si"], "cartesian_positions_angstrom": [[-6.433, 6.885, -13.483], [-3.404, 7.735, -13.475], [-4.247, 4.736, -13.473], [0.017, 0.472, -13.46], [-1.255, 5.605, -13.425], [-5.552, 9.884, -13.446], [0.854, 3.471, -13.437], [-2.123, 2.613, -13.422], [-8.53, 9.005, -13.429], [-5.979, 5.168, -12.342], [-5.138, 8.174, -12.336], [-2.961, 6.036, -12.305], [1.288, 1.73, -12.306], [2.143, 4.751, -12.286], [-0.833, 3.89, -12.234], [-3.842, 3.044, -12.232], [-8.121, 7.309, -12.25], [-7.239, 10.285, -12.264], [-4.71, 6.468, -11.257], [2.592, 3.031, -11.217], [-7.705, 5.579, -11.146], [-2.549, 4.344, -11.142], [0.409, 5.194, -11.106], [-0.4, 2.152, -11.114], [-1.697, 7.384, -11.112], [-6.783, 8.543, -11.095], [-9.847, 7.727, -11.087], [-4.024, 5.151, -9.18], [-6.272, 6.231, -9.153], [-0.256, 0.487, -9.228], [-5.505, 9.734, -9.046], [1.718, 2.042, -9.008], [-2.085, 2.016, -8.953], [-1.633, 5.644, -8.93], [-3.821, 7.684, -8.726], [-5.423, 3.916, -7.722], [-9.67, 7.76, -7.624], [-6.027, 7.924, -7.552], [1.884, 3.853, -7.476], [-1.82, 3.81, -7.45], [3.834, 3.826, -6.134], [-3.894, 7.688, -6.175], [-7.806, 7.732, -6.101], [0.023, 3.844, -6.062], [-3.754, 3.839, -6.096], [0.0, 1.923, -4.76], [-7.693, 5.77, -4.76], [-7.693, 9.616, -4.76], [0.0, 5.77, -4.76], [-3.846, 5.77, -4.76], [-5.77, 9.616, -3.4], [-1.923, 5.77, -3.4], [-5.77, 5.77, -3.4], [1.923, 1.923, -3.4], [-1.923, 1.923, -3.4], [-9.616, 7.693, -2.04], [-1.923, 7.693, -2.04], [-5.77, 7.693, -2.04], [1.923, 3.846, -2.04], [-1.923, 3.846, -2.04], [-3.846, 7.693, -0.68], [0.0, 3.846, -0.68], [-3.846, 3.846, -0.68], [-7.693, 7.693, -0.68], [3.846, 3.846, -0.68], [-7.693, 5.77, 0.68], [0.0, 5.77, 0.68], [-3.846, 5.77, 0.68], [-7.693, 9.616, 0.68], [0.0, 1.923, 0.68], [-1.923, 5.77, 2.04], [1.923, 1.923, 2.04], [-1.923, 1.923, 2.04], [-5.77, 5.77, 2.04], [-5.77, 9.616, 2.04], [-1.923, 7.693, 3.4], [1.923, 3.846, 3.4], [-1.923, 3.846, 3.4], [-5.77, 7.693, 3.4], [-9.616, 7.693, 3.4], [0.0, 3.846, 4.76], [-7.693, 7.693, 4.76], [3.846, 3.846, 4.76], [-3.846, 3.846, 4.76], [-3.846, 7.693, 4.76], [-0.017, 5.727, 6.158], [-7.654, 9.634, 6.108], [-0.068, 1.96, 6.12], [-3.758, 5.746, 6.076], [-7.738, 5.781, 6.163], [-5.693, 5.543, 7.371], [1.921, 2.061, 7.404], [-1.92, 5.638, 7.573], [-1.983, 1.956, 7.643], [-5.807, 9.713, 7.686], [-5.5, 3.702, 8.922], [-9.645, 7.902, 8.95], [-2.651, 3.885, 8.992], [2.007, 3.819, 9.022], [-7.639, 5.167, 9.175], [0.019, 1.923, 9.237], [-4.999, 6.809, 9.181], [-7.041, 8.238, 9.219], [-1.346, 5.367, 11.068], [-2.114, 2.341, 11.097], [-4.301, 4.525, 11.072], [-5.628, 9.618, 11.146], [-0.002, 0.248, 11.133], [-3.443, 7.513, 11.146], [-6.498, 6.64, 11.219], [-8.574, 8.78, 11.205], [0.826, 3.235, 11.227], [-3.874, 2.793, 12.199], [-3.008, 5.782, 12.238], [-0.911, 3.666, 12.267], [-7.297, 10.062, 12.315], [-5.168, 7.936, 12.327], [-8.186, 7.073, 12.332], [-6.008, 4.931, 12.303], [2.129, 4.525, 12.327], [1.242, 1.529, 12.35], [-2.618, 4.075, 13.403], [0.38, 4.962, 13.426], [-1.719, 7.061, 13.42], [-4.718, 6.207, 13.447], [-9.879, 7.503, 13.486], [-7.73, 5.352, 13.481], [-0.479, 1.958, 13.48], [2.54, 2.813, 13.485], [-6.871, 8.356, 13.498], [-8.612, 8.739, 15.495], [-5.589, 9.612, 15.494], [0.811, 3.262, 15.48], [-0.062, 0.237, 15.496], [-1.346, 5.319, 15.462], [-2.203, 2.388, 15.474], [-3.43, 7.474, 15.474], [-4.346, 4.469, 15.467], [-6.424, 6.619, 15.483], [-6.863, 8.353, 17.501], [-7.714, 5.359, 17.501], [2.533, 2.803, 17.502], [-9.86, 7.501, 17.504], [0.395, 4.944, 17.501], [-0.458, 1.954, 17.498], [-1.735, 7.072, 17.502], [-2.595, 4.083, 17.502], [-4.726, 6.217, 17.501], [-8.145, 7.074, 18.603], [-5.151, 7.928, 18.605], [1.252, 1.523, 18.604], [-7.293, 10.067, 18.601], [-0.882, 3.661, 18.606], [2.11, 4.517, 18.602], [-3.016, 5.794, 18.605], [-3.872, 2.804, 18.607], [-6.006, 4.938, 18.608], [-8.575, 8.785, 19.882], [-5.582, 9.637, 19.883], [0.827, 3.232, 19.885], [-0.028, 0.24, 19.883], [-1.308, 5.366, 19.886], [-2.164, 2.375, 19.886], [-3.444, 7.504, 19.885], [-4.299, 4.511, 19.885], [-6.437, 6.646, 19.886], [-6.867, 8.355, 21.164], [-7.72, 5.364, 21.168], [2.534, 2.804, 21.16], [-9.86, 7.501, 21.162], [0.4, 4.938, 21.167], [-0.458, 1.948, 21.165], [-1.735, 7.075, 21.164], [-2.589, 4.083, 21.164], [-4.728, 6.218, 21.165], [-8.151, 7.076, 22.268], [-5.156, 7.928, 22.268], [1.254, 1.522, 22.263], [-7.295, 10.07, 22.262], [-0.88, 3.658, 22.274], [2.109, 4.515, 22.273], [-3.014, 5.795, 22.263], [-3.872, 2.803, 22.269], [-6.004, 4.938, 22.272], [-8.568, 8.836, 24.286], [-5.584, 9.645, 24.279], [0.862, 3.222, 24.296], [-0.009, 0.265, 24.29], [-1.291, 5.39, 24.298], [-2.168, 2.416, 24.297], [-3.415, 7.505, 24.288], [-4.235, 4.529, 24.295], [-6.433, 6.652, 24.28]]}}], "notes_on_the_results": {"notes": ["the chemical potentials given are in the middle of the range that the two crystals allow; the search could add or remove atoms at those, as if from a reservoir, and the interface energy includes what that gained; had the two crystals been their only source, with pure elements left over, the same cells would give about 2.3 J/m², or less if those elements reacted in turn"]}, "run_times": ["structure search with the learned potential PET-MAD, 3 runs (115 to 244 atoms): 724 to 1,181 s each on 16 vCPUs (AMD EPYC).", "r²SCAN relaxation in our DFT code (193 atoms): 707 s on 16 vCPUs (Intel Xeon).", "r²SCAN single point in our DFT code (193 atoms): 1,013 s on 16 vCPUs (Intel Xeon)."]}